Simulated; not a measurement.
{"formula": "KCr(SO4)2", "space_group": "P-3", "property": "Bader charges", "method": {"name": "r²SCAN+U (U = 1 eV on Cr), with Bader's analysis of the density", "program": "our DFT code", "known_error": "In our tests on over 100 crystals, our DFT code's and VASP's mean charges of an element differed by 0.01 e in the median, and by about 0.3 e at most, in perchlorates, where our DFT code's match a calculation with all the electrons."}, "notes": ["A Bader charge is not an oxidation state: in a salt it's usually smaller, and in an alloy it also counts how the atoms share the space.", "Our own script averages the atoms' charges, and gives any maximum of the density on a bond between two like atoms of a non-metal or metalloid to those atoms.", "The remaining notes are on the crystal's structure and ground state.", "In our tests on oxides, the gap in r²SCAN with a U missed measured ones by 0.5 eV on average, and was about as often too wide as too narrow.", "r²SCAN+U can choose the wrong magnetic order, or give one to a crystal that really has none."], "caution": "The crystal's structure or ground state is in some doubt; see the notes after the results.", "values": {"mean_charges_e": {"K": 0.91, "Cr": 2.01, "S": 4.1, "O": -1.39}, "mean_basin_volumes_Å3": {"K": 20.3, "Cr": 7.6, "S": 3.5, "O": 15.1}}, "structure": {"cell": {"a": 4.769, "c": 8.029}, "sites": [["K", "1a", 0, 0, 0], ["Cr", "1b", 0, 0, 0.5], ["S", "2d", "1/3", "2/3", 0.2898], ["O", "2d", "1/3", "2/3", 0.1093], ["O", "6g", 0.0594, 0.3561, 0.352]], "relaxed_in": "r²SCAN+U (U = 1 eV on Cr)", "starting_structure": "a calculated one from the Open Quantum Materials Database"}, "ground_state": {"method": "r²SCAN+U", "program": "our DFT code", "energy_above_hull_meV_per_atom": 0, "magnetic_order": "ferromagnetic", "kind_of_order_is_decided_in_this_method": false}, "notes_on_the_results": {"notes": ["The remaining notes are on the crystal's structure and ground state.", "The magnetic order is undecided, since the lowest states are too close to rank with confidence."]}, "run_times": {"this_property": ["Our DFT code, r²SCAN+U single point with Bader charges (12 atoms, 8×8×8 k-mesh, spin-polarised): 17 s on 16 vCPUs (AMD EPYC)."]}}